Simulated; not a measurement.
{"formula": "Ba6PdAg2N", "space_group": "P2_1/c", "property": "plasma frequency and Fermi velocity", "method": {"name": "r²SCAN", "program": "The DFT code and BoltzTraP2 26.3.1", "known_error": "In our tests on 28 metals, its plasma frequencies missed the measured ones by 13% in the median and were mostly too high, most of all in the magnets Fe and FeSn, at 1.7 and 2.6 times the measured."}, "notes": ["BoltzTraP2 interpolated the bands from 1552 irreducible k-points. The sums over the Fermi surface are at 300 K, without spin–orbit coupling. The plasma frequency is Drude's, unscreened. All electrons are taken to have one mean free path λ, which isn't calculated. Correlations that make electrons heavier are left out."], "structure": {"cell": {"a": 7.77, "b": 8.413, "c": 13.69, "beta": 124.18}, "sites": [["Ba", "4e", 0.1576, 0.1759, 0.4501], ["Ba", "4e", 0.2751, 0.7088, 0.4467], ["Ba", "4e", 0.3715, 0.0265, 0.2677], ["Pd", "2a", 0, 0, 0], ["Ag", "4e", 0.2135, 0.086, 0.7491], ["N", "2d", 0.5, 0, 0.5]], "relaxed_in": "r²SCAN", "starting_structure": "a calculated one from the Alexandria database"}, "values": {"plasma_frequency_eV": 1.63, "rms_fermi_velocity_1e5_m_per_s": 2.25, "resistivity_times_mean_free_path_1e-16_ohm_m2": 44.9, "lowest_plasma_frequency_eV": 1.54, "highest_plasma_frequency_eV": 1.75, "resistivity_times_mean_free_path_along_best_axis_1e-16_ohm_m2": 39.2, "resistivity_times_mean_free_path_along_worst_axis_1e-16_ohm_m2": 50.2}, "ground_state": {"method": "r²SCAN", "program": "dft", "energy_above_hull_meV_per_atom": 69, "magnetic_order": "none"}, "notes_on_the_results": {"notes": ["The plasma frequency is 1.75 eV at 3° from [10−1], 1.59 along b and 1.54 at 22° from the normal to the bc plane, with a root mean square of 1.63. On their own k-mesh, these sums have 0.74 states per eV and atom at the Fermi level.", "The resistivity times λ is 39.2 × 10⁻¹⁶ Ω m² at 18° from c, 46.7 along b and 50.2 at 18° from the normal to the bc plane, with a harmonic mean of 44.9."]}, "run_times": {"this_property": ["r²SCAN single point with band energies, 10 runs (20 atoms, 72 k-points): from 44 s (bands at 33 k-points) to 5.1 min (bands at 776 k-points) on 16 vCPUs (Intel Xeon), summing to 25 min.", "BoltzTraP2, band interpolation and Boltzmann transport, 5 runs (20 atoms, 10 bands): from 2 s (90 irreducible k-points) to 10 s (1,552 irreducible k-points) on 4 vCPUs (AMD EPYC), summing to 22 s.", "Together these used 6.7 vCPU-hours."]}}